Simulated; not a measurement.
{"formula": "MgNi2Sn2", "space_group": "Pmmn", "property": "surface energy and work function", "of": {"face": "(0 0 1)", "terminations": ["half a plane of Ni, with Sn at 1.45 Å beneath it as cut", "half a plane of Ni, with MgSn at 1.53 Å beneath it as cut"]}, "method": {"name": "r²SCAN on a slab", "program": "dft", "known_error": "In our r²SCAN tests, work functions were 0.2 eV too low on average and up to 0.7 (37 faces of 16 crystals), and five elements' mean surface energies within 21% of measurement; compounds' are untested."}, "notes": ["The slab has no spin, so any moment that Ni would take up at the face is left out.", "The surface stress is rough: in our test on one face of a metal, it went from 0.8 to 1.9 N/m with the mesh and the thickness.", "The cut leaves half of one plane on each side, and a face that ends in a whole plane can have very different values.", "The slab's two sides differ, so its energy and stress are their means, and any pair of numbers is in the order of the terminations.", "The slab is bare and stoichiometric. A learned potential (PET-OMat) chose its cut and starting positions, from which r²SCAN relaxed it, with its middle held. A reconstruction may have been missed, and no other thickness was tried.", "The values leave out spin–orbit coupling."], "values": {"mean_surface_energy_J_per_m2": 1.24, "work_function_eV": [4.47, 3.91], "mean_tensile_surface_stress_averaged_over_directions_N_per_m": 0.1, "outer_atoms_move_out_from_slab_middle_A": [{"Ni": -0.42}, {"Ni": -0.39}]}, "structure": {"origin_choice": 2, "cell": {"a": 4.276, "b": 4.4, "c": 9.139}, "sites": [["Mg", "2a", 0.25, 0.25, 0.1705], ["Ni", "2b", 0.25, 0.75, 0.0093], ["Ni", "2b", 0.25, 0.75, 0.3348], ["Sn", "2a", 0.25, 0.25, 0.4929], ["Sn", "2a", 0.25, 0.25, 0.836]], "relaxed_in": "r²SCAN", "starting_structure": "a calculated one from the Alexandria database", "slab": {"atoms": 40, "thickness_A": 18.3, "surface_cell": {"a": 6.14, "b": 6.14, "gamma": 88.4}}}, "ground_state": {"method": "r²SCAN", "program": "dft", "energy_above_hull_meV_per_atom": 6, "magnetic_order": "none"}, "notes_on_the_results": {"notes": ["The cut breaks 15.9 Ni–Sn (2.63 to 2.66 Å), 5.3 Mg–Ni (2.66 Å), 5.3 Mg–Sn (2.95 Å), 5.3 Sn–Sn (3.14 Å) and 2.7 Ni–Ni (2.97 Å) bonds per nm², for the two new faces together.", "Another cut of this face gives 1.18 J/m², as the mean of its two sides."]}, "run_times": {"this_property": ["The learned potential PET-OMat, first guess at the structure, which DFT may not use (10 atoms): 9 s on 4 vCPUs (AMD EPYC).", "The learned potential PET-OMat, screening and relaxations of candidate slabs, 3 runs (at most 112 atoms): from 34 s (1 face) to 2.8 min (14 faces) on 16 vCPUs, summing to 4.2 min.", "r²SCAN relaxation in a fixed cell, 4 runs (cell with vacuum): from 24 s (20 atoms, 81 k-points, 4 steps) to 34 s (30 atoms, 36 k-points, 5 steps) on 16 vCPUs (AMD EPYC), summing to 2.0 min.", "r²SCAN single point, 3 runs: from 47 s (10 atoms, 1,170 k-points) to 2.9 min (30 atoms, 78 k-points, cell with vacuum) on 4 vCPUs (Intel Xeon), summing to 5.1 min.", "r²SCAN single point, 5 runs: from 16 s (10 atoms, 1,352 k-points) to 66 s (40 atoms, 81 k-points, cell with vacuum) on 16 vCPUs, summing to 3.2 min.", "Together these used 2.9 vCPU-hours.", "These runs were for 4 cuts of its faces together."]}}